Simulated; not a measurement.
{"formula": "TmCo3B2", "space_group": "P6/mmm", "property": "magnetic ordering temperature, exchange couplings and magnons", "method": {"name": "r²SCAN linear response, with a classical Monte Carlo", "program": "Our DFT code and UppASD 6.0.2"}, "notes": ["The spins are turned slightly, with all the electrons free to relax, and the energy is mapped on E = −Σ J e·e over pairs of unit vectors, so a positive J favours parallel spins.", "The model leaves out anisotropy, which can hold a collinear order against a small gain.", "The Curie–Weiss temperature is much rougher than an ordering temperature, and can have the wrong sign where couplings compete.", "A coupling's neighbours are the number of such pairs that an atom of its first site has, on average.", "The remaining notes are on the crystal's structure and ground state.", "Tm is calculated as trivalent, with its 4f electrons held in the core, so their moment and levels are left out. Its PAW file is pslibrary's, regenerated with an added f projector that was set by agreement with VASP.", "r²SCAN puts the magnetic metals Cr, Fe and Co too low in energy beside many of their compounds, so one that has been made can seem unstable, most of all where that element is among its competing phases.", "r²SCAN can give a metal moments that are too large, or that the real one lacks, and can choose the wrong order."], "caution": "Some of these results are doubtful; see the notes after them.", "structure": {"cell": {"a": 4.984, "c": 2.927}, "sites": [["Tm", "1a", 0, 0, 0], ["Co", "3g", 0.5, 0, 0.5], ["B", "2c", "1/3", "2/3", 0]], "relaxed_in": "r²SCAN", "starting_structure": "a measured one from the Crystallography Open Database"}, "values": {"curie_temperature_without_4f_moments_K": null, "mean_field_temperature_without_4f_moments_K": null, "curie_weiss_temperature_without_4f_moments_K": 79, "model_keeps_the_order": false, "magnon_bandwidth_meV": null, "mean_spins_with_what_they_induce_μB": {"Co": 0.38}, "chief_couplings": [{"pair": "Co–Co", "distance_Å": 2.49, "neighbours": 4, "spins": "67% opposed", "J_meV": -4.3}, {"pair": "Co–Co", "distance_Å": 2.93, "neighbours": 0.667, "spins": "parallel", "J_meV": 24.1}, {"pair": "Co–Co", "distance_Å": 2.93, "neighbours": 1.33, "spins": "parallel", "J_meV": 17.9}, {"pair": "Co–Co", "distance_Å": 3.84, "neighbours": 5.33, "spins": "opposed", "J_meV": -1.1}, {"pair": "Co–Co", "distance_Å": 3.84, "neighbours": 2.67, "spins": "parallel", "J_meV": -0.7}, {"pair": "Co–Co", "distance_Å": 4.32, "neighbours": 4, "spins": "67% opposed", "J_meV": -0.5}, {"pair": "Co–Co", "distance_Å": 4.98, "neighbours": 1.33, "spins": "parallel", "J_meV": -2.5}, {"pair": "Co–Co", "distance_Å": 4.98, "neighbours": 2.67, "spins": "parallel", "J_meV": -1.5}, {"pair": "Co–Co", "distance_Å": 4.98, "neighbours": 2, "spins": "parallel", "J_meV": 0.0}, {"pair": "Co–Co", "distance_Å": 5.85, "neighbours": 2, "spins": "parallel", "J_meV": 6.5}]}, "ground_state": {"method": "r²SCAN", "program": "our DFT code", "energy_above_hull_meV_per_atom": 8, "magnetic_order_without_4f_moments": "ferrimagnetic", "kind_of_order_is_decided_in_this_method": false}, "notes_on_the_results": {"notes": ["In this calculation it is a metal. The 4f spins of Tm are left out, since those electrons are held in the core. So these results are for the other spins alone. In the real crystal the 4f spins couple to those, which can change the order, its temperature and its magnons, most where the other spins' own couplings are weak.", "All of one atom's couplings add up to: Co +53.7 meV. In such a sum each counts as positive where it favours this order. The model fades them out between 12 and 24 Å, and each sum is of the faded ones, though the chief couplings are given whole. Pairs that the crystal's symmetry relates have different couplings in this order, which no Heisenberg model on a rigid lattice would give. The couplings are therefore averaged, and then add up to: Co +51.6 meV. In the model, parallel spins lie 16 meV per spin above this order, with the structure held.", "Cooled in UppASD, the model ends in a spiral or canted state, 7.4 meV per spin below this order. That gain is 22.4% of the cooled state's energy. In that state the Co–Co pairs at 2.49 Å that are parallel in this order have a mean cosine of −0.50, and the Co–Co pairs at 4.98 Å that are parallel in this order have a mean cosine of −0.33. That is for the averaged couplings. With those that were calculated, a small turn lowers this order's energy markedly, so a canted state or another order may lie lower.", "In a classical Monte Carlo (UppASD) the cooled state orders at 119 K, against 257 K in mean field. Since that state isn't the collinear order that was calculated, neither of its temperatures is given as a value. Couplings from small turns may not hold so far from the calculated order, so they suggest only that turning some spins would lower it. Moments this small change their size as they turn, which the model leaves out, so the temperatures may be wrong by a factor of two or more. In a ferrimagnet the Curie–Weiss temperature describes only the susceptibility far above the transition, and says little about the transition itself.", "The response is on a k-mesh of 1,700 points, with a smearing of 0.1 eV.", "A metal's distant couplings converge slowly. In our test on 142 metals of up to 16 atoms, by the force theorem, a k-mesh 1.5 times as fine, with the couplings faded out by 36 Å, changed the mean-field temperature by a median 1%. It changed those stiffnesses and magnon speeds that we would give as values by a median 3%, and one in ten by over 14%, and it reversed the order's stability against small turns in 9 of the metals."]}, "run_times": {"this_property": ["Our DFT code, r²SCAN single point (6 atoms, 224 k-points, spin-polarised, light settings): 7 s on 4 vCPUs (AMD EPYC).", "Our DFT code, r²SCAN single point with exchange couplings (6 atoms, 1,700 k-points, spin-polarised): 11 min on 8 vCPUs (Intel Xeon).", "UppASD, classical Heisenberg Monte Carlo temperature scan with the model's ground state (3 spins and 4,164 couplings per cell, supercells of some thousands of spins): 12 min on 4 vCPUs (Intel Xeon).", "Together these used 2.3 vCPU-hours."]}}